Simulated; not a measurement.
{"formula": "Y5Si3C", "space_group": "P6_3/mcm", "property": "phonon-limited electrical resistivity", "method": {"name": "An attempt at harmonic phonons and their coupling to the electrons by linear response in r²SCAN, without spin–orbit coupling", "program": "dft", "known_error": "In our tests, several metals that have been made had an imaginary phonon in PBEsol, and of the 48 that didn't, three had one in r²SCAN."}, "structure": {"cell": {"a": 8.448, "c": 6.476}, "sites": [["Y", "4d", "1/3", "2/3", 0], ["Y", "6g", 0.2217, 0, 0.25], ["Si", "6g", 0.5888, 0, 0.25], ["C", "2b", 0, 0, 0]], "relaxed_in": "r²SCAN", "starting_structure": "a calculated one from the Materials Project"}, "values": {"resistivity_300K_microohm_cm": null}, "ground_state": {"method": "r²SCAN", "program": "dft", "energy_above_hull_meV_per_atom": 48, "magnetic_order": "none"}, "notes_on_the_results": {"notes": ["No value is given. In r²SCAN it has an imaginary harmonic phonon, of 6.3i meV at q = (0.5, 0, 0) in the reciprocal axes of the cell that is given. The crystal may distort, or be held by its atoms' own motion, or the functional may be wrong. In that phonon, Si has 57% of the atoms' mean square displacement and Y 43%. That displacement is 65% along c and 35% in the plane of a and b. Of the mean square motion between Si and its nearest neighbours (Y), nearly all is across the bonds."]}, "run_times": {"this_property": ["r²SCAN single point (18 atoms, 36 k-points): 9 s on 4 vCPUs (AMD EPYC).", "r²SCAN single point (18 atoms, 288 k-points): 11 s on 16 vCPUs (AMD EPYC).", "r²SCAN relaxation (18 atoms, 150 k-points, 3 steps): 10 s on 16 vCPUs (Intel Xeon).", "r²SCAN DFPT electron–phonon coupling with its ground state, Boltzmann resistivity and Eliashberg equations, stopped early after an imaginary phonon (18 atoms, 6×6×6 k-mesh, 2×2×2 q-mesh): 8.8 min on 60 vCPUs (Intel Xeon).", "Together these used 9.0 vCPU-hours."]}}